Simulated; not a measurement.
{"formula": "LiGdAuIn", "space_group": "F-43m", "property": "refractive index and optical absorption", "method": {"name": "r²SCAN by independent particles, moved to HSE06's gap, without excitons, local fields, phonons or spin–orbit coupling", "program": "dft", "known_error": "We have no test on magnets, and in our tests on 54 other crystals with direct gaps over 1.2 eV, it missed the refractive index measured below the gap by 3% on average."}, "notes": ["The remaining notes are on the crystal's structure and ground state.", "In an intermetallic compound, boride, carbide or silicide of a transition metal, the gap in r²SCAN can be too wide as well as too narrow.", "r²SCAN can choose the wrong magnetic order, or give one to a crystal that really has none."], "caution": "Some of these results are doubtful; see the notes after them.", "structure": {"cell": {"a": 6.872}, "sites": [["Li", "4a", 0, 0, 0], ["Gd", "4c", 0.25, 0.25, 0.25], ["Au", "4b", 0.5, 0.5, 0.5], ["In", "4d", 0.75, 0.75, 0.75]], "relaxed_in": "r²SCAN", "starting_structure": "a calculated one from the Open Quantum Materials Database"}, "values": {"refractive_index_at_long_wavelengths": 4.92, "electronic_permittivity": 24.2, "refractive_index_at_589_nm": 3.68, "abbe_number": null, "onset_of_direct_absorption_at_1_per_μm_eV": 0.81, "onset_above_band_gap_eV": 0.6, "onset_of_direct_absorption_at_10_per_μm_eV": 1.16, "direct_absorption_at_589_nm_per_μm": 73, "efficiency_of_an_ideal_solar_cell_0.5_μm_thick_by_direct_absorption_percent": 1.1}, "ground_state": {"method": "r²SCAN", "program": "dft", "energy_above_hull_meV_per_atom": 0, "magnetic_order": "antiferromagnetic"}, "notes_on_the_results": {"notes": ["Every transition is moved up by 0.07 eV, which makes the least direct gap 0.43 eV, as in HSE06. The band gap in HSE06 is 0.20 eV, and without phonons nothing is absorbed between the two.", "The transition across r²SCAN's least direct gap is forbidden or nearly so: its Kane energy 2|p|²/m is under 0.01 eV. The first transition at that point whose mean Kane energy is 1 eV or more lies 0.59 eV higher.", "Direct absorption that is under 1 per μm, but can still matter in a thick piece, begins at the least direct gap of 0.43 eV.", "Some polarisation reaches 1 per μm at 0.71 eV, and at 0.83 eV all of them do, a spread of 0.12 eV.", "Up to 7 eV, the mean ε₂, smoothed by 0.1 eV, has peaks of 36 at 1.4 eV and 18 at 3.8 eV.", "Light of 589 nm lies above the direct gap, so the index there is the real part of a complex one, which we haven't tested and which can change fast with the wavelength. The mean index doesn't rise from 656 nm to 486, where it is 4.01 and 3.32, so it has no Abbe number.", "Sunlight (AM1.5G) offers 69.0 mA/cm² above the band gap of 0.20 eV, of which a film 500 nm thick on a mirror, with no reflection at its front, absorbs 56.6 by direct transitions. With only the radiative loss of a perfect absorber with that gap, a film's efficiency would be 1.1%.", "In a magnet one shift for all transitions is crude, and those within an ion's own shell, which colour many such crystals, are missing. Its magnetic order, with its orbitals, has less symmetry than the given structure, and so adds to any difference between polarisations. Domains, or warmth, would average that part out. If p, d or f levels of Au form a band edge, spin–orbit coupling mixes them, which can brighten a weak or forbidden transition, though not one that parity forbids, and can shrink the spread between polarisations. r²SCAN misplaces the f levels of Gd, so the transitions from or to them are unreliable.", "The order of its spins splits polarisations that the given structure makes alike, so the spread of the onsets is unsure, and the birefringence may owe something to that order.", "The onsets share the error of HSE06's gap. In our tests on 27 semiconductors to which it gave under 1 eV, HSE06 missed the measured gap by 0.2 eV on average."]}, "run_times": {"this_property": ["HSE06 single point with band energies, 3 runs (16 atoms, 3×3×3 k-mesh, spin-polarised): from 52 s (bands at 8 k-points) to 3.0 min (bands at 3 k-points) on 16 vCPUs, summing to 6.0 min.", "PBEsol+U single point, 2 runs (16 atoms, 16 k-points, spin-polarised): 21 to 23 s each on 4 vCPUs (Intel Xeon).", "PBEsol+U search for the lowest filling of the orbitals (16 atoms, 16 k-points, spin-polarised, light settings): 90 s on 4 vCPUs (Intel Xeon).", "r²SCAN single point with independent-particle optics (16 atoms, 128 k-points, 217 bands, k·p interpolation between the k-points, spin-polarised): 7.9 min on 4 vCPUs (Intel Xeon).", "r²SCAN single point with independent-particle optics (16 atoms, 128 k-points, 1 k-point for the optics, 68 empty bands, spin-polarised): 3.3 min on 4 vCPUs (Intel Xeon).", "Together these used 2.5 vCPU-hours."]}}